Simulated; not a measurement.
{"film": "amorphous InGaZnO₄", "defect": "an added water molecule", "series": "Water molecules in amorphous InGaZnO₄, from site to site", "method": "Plane-wave PAW DFT in our DFT code, at the one k-point (¼, ¼, ¼) and at the film's own fixed lattice. r²SCAN found the structures, with the middle of a smooth cutoff at 330 eV in the searches and then at 540 eV. HSE06, DD-PBE0 and HISS are single points at those structures, at 510 eV. DD-PBE0 has 1/ε∞ = 0.276 of exact exchange, by the film's calculated ε∞, and HISS is a double range-separated hybrid. An even number of electrons was relaxed without spin, and then tested for a lower magnetic state in r²SCAN, but not in the hybrids. \"HSE06, relaxed\" is no single point, but has each structure converged again in HSE06. At each charge DFT relaxed starting structures about the site. Where a first round of those gave a form of the wanted sort, with an even number of electrons, a learned potential proposed more. The lowest form of that sort was taken, which needn't be the lowest in the cell. Where hops were searched, it then settled, step by step, into any lower minimum that it reaches with its charge kept, either over less than 0.2 eV or, if that minimum is no hop away, by a way no higher than its lowest hop. The film wasn't annealed about it. Only the neutral molecule was searched, whole or split into two hydroxyls. For those, each H in turn was also tried on every O within 6 Å of the chosen one, so they needn't be neighbours. The first starts lay within about 3.5 Å of the chosen O, and were followed wherever they relaxed to. No dispersion correction was added, which would lower a molecule's energy in the film. Its turning and rattling are treated as harmonic vibrations, which is crude in a wide void. A formation energy counts from the free molecule at rest. The edges are from a 2×2×2 mesh through Γ. Electrons that spread over more than a quarter of the atoms are the band's, and give no value. Atoms' charges and spins, lengths and harmonic wavenumbers are r²SCAN's, the last with all but the defect's own atoms held. A free energy adds the ideal gases, those atoms' modes and an O₂'s spin states, less the chosen O's three modes for each O of the film that those atoms include or replace, and no other change in the film's vibrations or edges. To see whether the glass itself had relaxed, each of r²SCAN's forms was undone and relaxed, which can miss a gain. A form one hop away wasn't, and may include one. It's the end of a hop that was recorded, and others may end lower. In, Ga and Zn count as bonded to O, F or N within 2.65, 2.35 and 2.5 Å, and to Cl within 0.35 more. Two anions are bonded within 2.1 Å, or 2.3 with Cl. A metal's count of O leaves out an added O₂. Its bond to O is broken or made if it passes that length by 0.15 Å on both sides. Coordinates are in Å from the middle of the defect's anions, or from the O that has most of a lone hole, as are a form's distances to the chosen site and to other forms. The film's change leaves out any atom that is added or taken out, with its bonds.", "film's_making": "The film is modelled by 8 cubic, periodic and stoichiometric cells of 168 atoms, with no surface and no hydrogen of their own. A learned potential cooled each from a melt, at 10 K/ps from 1,900 to 700 K, at no pressure. r²SCAN relaxed the cells to zero pressure, though a cube keeps a shear stress of about 1 GPa, and aged them: it put a vacancy (neutral, and +2) or a proton at each O, or a hydride beside each metal atom, relaxed, undid that and relaxed again, and kept any form that was over 0.04 eV lower with no O–O or metal–metal bond. A wider search can still find lower ones. A sputtered or ALD film isn't made so, and its structure may differ.", "known_errors": "At 30 sites of ten such defects in three compositions, r²SCAN's search was repeated with up to twice the starts and other random shakes. Of their 55 forms, 51 kept their energy within 0.05 eV. The other four differed by 0.3 to 0.5 eV (20 to 35% of r²SCAN's mean gap), two each way, so a search can miss a lower form. In cells four times as large, relaxed again in r²SCAN at the lower cutoff and with no new search, 55 formation energies moved by 0.13 eV, and 39 levels by 0.12 (root mean squares; both about 9% of that gap). Those of charged added O, of two holes and of two trapped electrons moved by up to 0.5. At the same structures, 16 r²SCAN levels differed in VASP by 0.04 eV, and 47 formation energies by 0.08 (root mean squares; 3 and 6% of that gap).", "lab_check": "No energy or level of this defect in an amorphous film was compared with a measurement, so those and their trends with composition are unchecked. In crystals, the enthalpies of making Zn(OH)₂, GaOOH and In(OH)₃ from their metals' oxides and water vapour were compared with measured ones, at 298 K and with r²SCAN's harmonic modes. HSE06's were 20% off (0.14 eV for each H₂O; a root mean square), within our bar of 0.2 eV, DD-PBE0's 19%, HISS's 18% and r²SCAN's 6%. HSE06's changes between metals were off by 97% of the measured changes (0.2 eV), which misses our bar of 50%, mostly as it binds GaOOH's water too weakly. The other hybrids' were about as far off, and r²SCAN's by 25%.", "cell": {"atoms": "In24 Ga24 Zn24 O96", "side_Å": 12.84, "film's_density_g/cm³": 5.84}, "site": "cell 5, site 86, an O that was chosen beside its cell's widest void", "cell's_gap_eV": {"r²SCAN": 1.36, "HSE06": 2.48, "DD-PBE0": 3.43, "HISS": 3.39, "HSE06, relaxed": 2.52}, "charges": [{"charge": "0", "starting_structures": "169", "it_is": "two hydroxyls", "its_anions": [{"atom": "O", "its_metals_(and_how_many_O_each_has)": "Zn at 2.09 Å (5 O), In at 2.16 Å (6 O), In at 2.56 Å (6 O)", "Bader_charge_e": -1.29}, {"atom": "O", "its_metals_(and_how_many_O_each_has)": "In at 2.16 Å (5 O), In at 2.18 Å (6 O)", "Bader_charge_e": -1.28}], "hydrogen": [{"nearest_O_Å": 0.978, "next_O_Å": 1.86, "between_those_O_Å": 2.82, "nearest_O's_metals": "In at 2.16 Å (5 O), In at 2.18 Å (6 O)", "other_H_Å": 3.415, "Bader_charge_e": 0.6}, {"nearest_O_Å": 1.0, "next_O_Å": 1.69, "between_those_O_Å": 2.69, "nearest_O's_metals": "Zn at 2.09 Å (5 O), In at 2.16 Å (6 O), In at 2.56 Å (6 O)", "other_H_Å": 3.415, "Bader_charge_e": 0.59}], "from_the_chosen_site_Å": 4.08, "film's_change": {"furthest_move": "In by 0.89 Å", "move_over_0.5_Å": "1 In and 2 O", "bonds_broken": "2 In–O", "bonds_made": "1 In–O and 1 Ga–O"}, "atoms_within_3.5_Å_xyz": "H -0.14 -1.20 -0.25; O 0.85 -1.10 -0.22; O -0.85 1.10 0.22; In 1.20 1.00 -0.50; In -1.70 -0.43 1.46; H -0.95 2.02 0.54; O -1.82 -1.44 -0.32; Zn 1.19 -1.63 1.77; O -0.84 -0.09 -2.69; O -0.06 -0.57 2.80; Zn -2.53 -0.33 -1.74; In 0.37 -1.74 -2.64; O 1.39 2.78 0.88; O 0.71 2.56 -1.86; O 2.11 0.13 -2.54; O -0.79 -2.96 1.55; O 3.32 1.08 -0.13", "its_own_atoms'_wavenumbers_cm⁻¹": [3458, 3008, 1219, 1110, 1049, 715, 463, 425, 369, 291, 277, 204], "formation_energy_eV": {"r²SCAN": -1.07, "HSE06": -0.66, "DD-PBE0": -0.67, "HISS": -0.64, "HSE06, relaxed": -0.67}, "to_add_for_a_free_energy_eV": {"against": "0.01 bar of H₂O", "100 °C": 0.84}, "lowest_form_of_the_other_sort": {"it_is": "a whole molecule", "its_anions": [{"atom": "O", "its_metals_(and_how_many_O_each_has)": "In at 2.38 Å (7 O), In at 2.48 Å (6 O)", "Bader_charge_e": -1.28}], "hydrogen": [{"nearest_O_Å": 1.029, "next_O_Å": 1.55, "between_those_O_Å": 2.56, "nearest_O's_metals": "In at 2.38 Å (7 O), In at 2.48 Å (6 O)", "other_H_Å": 1.639, "Bader_charge_e": 0.64}, {"nearest_O_Å": 0.972, "next_O_Å": 2.14, "between_those_O_Å": 2.92, "nearest_O's_metals": "In at 2.38 Å (7 O), In at 2.48 Å (6 O)", "other_H_Å": 1.639, "Bader_charge_e": 0.61}], "from_the_chosen_site_Å": 2.65, "film's_change": {"furthest_move": "O by 0.25 Å"}, "atoms_within_3.5_Å_xyz": "O 0.00 0.00 0.00; H -0.16 0.01 -0.96; H -0.10 0.95 0.38; In -0.46 -1.97 1.26; In 2.42 -0.27 -0.48; O -0.39 2.16 1.31; O 1.74 -2.15 0.03; O 1.69 1.24 -1.83; O -1.61 -0.51 2.29; O 0.08 -1.35 -2.59; Ga -1.88 1.23 1.91; O 2.43 1.43 0.89; O -0.91 -2.87 -0.53; Zn -1.72 -1.73 -1.88; O -1.64 2.37 -1.24; O -3.04 -0.46 -1.26", "its_own_atoms'_wavenumbers_cm⁻¹": [3616, 2502, 1557, 1144, 720, 643, 317, 269, 188], "formation_energy_eV": {"r²SCAN": -0.83, "HSE06": -0.46, "DD-PBE0": -0.49, "HISS": -0.58, "HSE06, relaxed": -0.46}, "to_add_for_a_free_energy_eV": {"against": "0.01 bar of H₂O", "100 °C": 0.82}}}], "two_hydroxyls_over_the_whole_molecule_eV": {"r²SCAN": -0.25, "HSE06": -0.2, "DD-PBE0": -0.18, "HISS": -0.06, "HSE06, relaxed": -0.21}, "note_on_the_runs": "A run of rough relaxations has up to four, with the time of all and the steps of the longest.", "run_times": ["rough r²SCAN relaxations of a search, in our DFT code, 47 runs (168 to 171 atoms): 52 to 2,229 s each on 4 vCPUs (AMD EPYC, Intel Xeon).", "relaxations with a learned potential, and not DFT (171 atoms): 7 s on one shared H100.", "r²SCAN relaxation and single point, in our DFT code, 2 runs (171 atoms): 367 to 659 s each on 8 vCPUs (Intel Xeon).", "single points in HSE06, DD-PBE0, HISS, with the search for lower states, in our DFT code, 2 runs (171 atoms): 43 to 50 s each on one H100.", "HSE06 relaxation and single point, in our DFT code, 2 runs (171 atoms): 23 to 25 s each on one H100.", "r²SCAN force constants by finite differences, in our DFT code, 3 runs (168 to 171 atoms): 253 to 2,154 s each on 8 vCPUs (AMD EPYC, Intel Xeon).", "the molecule H₂O in each method, with its modes, in our DFT code (3 atoms): 145 s on 8 vCPUs (AMD EPYC).", "r²SCAN relaxation and single point, in our DFT code (168 atoms): 12 s on one H200.", "single points in HSE06, DD-PBE0, HISS, with the search for lower states, in our DFT code (168 atoms): 46 s on one H200.", "HSE06 relaxation and single point, in our DFT code (168 atoms): 19 s on one H200.", "single points in r²SCAN, HSE06, DD-PBE0, HISS, with the search for lower states, in our DFT code (168 atoms): 130 s on one H100.", "single points in HSE06, with the search for lower states, in our DFT code (168 atoms): 35 s on one H200."]}